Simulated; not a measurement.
{"series": "A molecule breaks one of a surface atom's bonds (the proton's relay: none; the surface: Si(111), with one H on each top Si atom; the site: 1; the bond: to *Si (a back bond); the atom's end groups: H₂F; the atom's bonds to the solid: 1; the added atom: Ge)", "what_changes": "the etchant", "about": "These values are gathered from the members' own records, and the series may have further members that aren't given here. A pair of members is compared in the methods that have both. The methods disagree on it if two put it in opposite orders, each by more than any stated margin, and it's otherwise too close to tell if one is within that margin. Signs are counted likewise. A percentage is null where the mean size is within the margin. Agreement between methods doesn't show that they're right.", "quantities": [{"quantity": "the barrier from the lowest earlier minimum on the surface to the saddle, in eV", "methods_and_checks": ["Plane-wave PAW DFT on slabs in VASP 6.6.1, with no zero-point terms. A learned potential proposed the structures, r²SCAN+rVV10 converged them, and any other method is a single point on those. Where 17 saddles from the same search were set against experiments, mostly for small molecules on silicon and metals, r²SCAN+rVV10's energy from the gas was off by 0.38 eV on average (70% of their mean size), and too low in 16. Against seven measured activation energies of eliminations from silanes, halodisilanes and germanes in the gas, r²SCAN+rVV10 with zero-point terms was off by 0.18 eV on average (8%), and missed our mark on the changes between like reactions (0.28 eV off, or about 100% of their mean size). On those molecules ωB97M-V (7%) and CCSD(T) (5%) met our marks. The highest step of one atom's removal didn't predict the measured activation energies of eight whole etches of Si and SiO₂, and missed our mark. Three of those, all by halogens or their atoms, had a stage for which no path to a stable product was found, and the other five were off by 0.8 eV on average (about 80%). These checks, and any counts of repeated searches, are from calculations in our DFT code, another code. The quickest 26 of 28 steps that were searched afresh in both codes had the same sort of outcome, though in one a search found only a part of the path. Their r²SCAN+rVV10 barriers and other energies differed by a mean 0.018 eV (under 2%), and by at most 0.05 eV but for two reaction energies (0.13 and 0.28 eV), whose searches probably found different products. The other 2 weren't compared. RPBE has no dispersion term, so can put a state that dispersion binds, as it does a large adsorbed molecule, far too high. The methods' agreement is therefore also counted without it. A value “on a cluster” is a hybrid's on the slab, corrected to the named method on a cluster that is cut from it, and so isn't independent of that hybrid's."], "members": [{"member": "HCl", "r²SCAN+rVV10": 1.48, "CCSD(T) on a cluster": 1.86, "HSE06-D3(BJ)": 1.63, "rev-vdW-DF2": 1.43, "RPBE": 1.76, "ωB97M-V on a cluster": 1.78}, {"member": "H₂O", "r²SCAN+rVV10": 1.72, "CCSD(T) on a cluster": 1.93, "HSE06-D3(BJ)": 1.73, "rev-vdW-DF2": 1.66, "RPBE": 1.65, "ωB97M-V on a cluster": 1.84}], "agreement": {"margin": 0.03, "all methods but CCSD(T) on a cluster and RPBE and ωB97M-V on a cluster": {"on_each_member's_sign": {"agree": 2, "disagree": 0}, "on_each_pair's_order": {"agree": 1, "disagree": 0}}, "all methods": {"on_each_member's_sign": {"agree": 2, "disagree": 0}, "on_each_pair's_order": {"agree": 0, "disagree": 1}}, "HSE06-D3(BJ) against r²SCAN+rVV10": {"on_each_member's_sign": {"agree": 2, "disagree": 0}, "on_each_pair's_order": {"agree": 1, "disagree": 0}, "mean_difference": 0.08, "mean_absolute_difference_as_percent_of_the_mean_size": 5.0, "mean_absolute_difference_in_changes_between_members_as_percent_of_their_mean_size": 58.3}, "rev-vdW-DF2 against r²SCAN+rVV10": {"on_each_member's_sign": {"agree": 2, "disagree": 0}, "on_each_pair's_order": {"agree": 1, "disagree": 0}, "mean_difference": -0.055, "mean_absolute_difference_as_percent_of_the_mean_size": 3.4, "mean_absolute_difference_in_changes_between_members_as_percent_of_their_mean_size": 4.2}, "CCSD(T) on a cluster against r²SCAN+rVV10": {"on_each_member's_sign": {"agree": 2, "disagree": 0}, "on_each_pair's_order": {"agree": 1, "disagree": 0}, "mean_difference": 0.295, "mean_absolute_difference_as_percent_of_the_mean_size": 18.4, "mean_absolute_difference_in_changes_between_members_as_percent_of_their_mean_size": 70.8}, "RPBE against r²SCAN+rVV10": {"on_each_member's_sign": {"agree": 2, "disagree": 0}, "on_each_pair's_order": {"agree": 0, "disagree": 1}, "mean_difference": 0.105, "mean_absolute_difference_as_percent_of_the_mean_size": 10.9, "mean_absolute_difference_in_changes_between_members_as_percent_of_their_mean_size": 145.8}, "ωB97M-V on a cluster against r²SCAN+rVV10": {"on_each_member's_sign": {"agree": 2, "disagree": 0}, "on_each_pair's_order": {"agree": 1, "disagree": 0}, "mean_difference": 0.21, "mean_absolute_difference_as_percent_of_the_mean_size": 13.1, "mean_absolute_difference_in_changes_between_members_as_percent_of_their_mean_size": 75.0}}}, {"quantity": "the largest rise on the whole way from the reactants to the products, any desorption included, in eV", "methods_and_checks": ["Plane-wave PAW DFT on slabs in VASP 6.6.1, with no zero-point terms. A learned potential proposed the structures, r²SCAN+rVV10 converged them, and any other method is a single point on those. Where 17 saddles from the same search were set against experiments, mostly for small molecules on silicon and metals, r²SCAN+rVV10's energy from the gas was off by 0.38 eV on average (70% of their mean size), and too low in 16. Against seven measured activation energies of eliminations from silanes, halodisilanes and germanes in the gas, r²SCAN+rVV10 with zero-point terms was off by 0.18 eV on average (8%), and missed our mark on the changes between like reactions (0.28 eV off, or about 100% of their mean size). On those molecules ωB97M-V (7%) and CCSD(T) (5%) met our marks. The highest step of one atom's removal didn't predict the measured activation energies of eight whole etches of Si and SiO₂, and missed our mark. Three of those, all by halogens or their atoms, had a stage for which no path to a stable product was found, and the other five were off by 0.8 eV on average (about 80%). These checks, and any counts of repeated searches, are from calculations in our DFT code, another code. The quickest 26 of 28 steps that were searched afresh in both codes had the same sort of outcome, though in one a search found only a part of the path. Their r²SCAN+rVV10 barriers and other energies differed by a mean 0.018 eV (under 2%), and by at most 0.05 eV but for two reaction energies (0.13 and 0.28 eV), whose searches probably found different products. The other 2 weren't compared. RPBE has no dispersion term, so can put a state that dispersion binds, as it does a large adsorbed molecule, far too high. The methods' agreement is therefore also counted without it. A value “on a cluster” is a hybrid's on the slab, corrected to the named method on a cluster that is cut from it, and so isn't independent of that hybrid's."], "members": [{"member": "HCl", "r²SCAN+rVV10": 1.48, "CCSD(T) on a cluster": 1.86, "HSE06-D3(BJ)": 1.63, "rev-vdW-DF2": 1.43, "RPBE": 1.76, "ωB97M-V on a cluster": 1.78}, {"member": "H₂O", "r²SCAN+rVV10": 1.72, "CCSD(T) on a cluster": 1.93, "HSE06-D3(BJ)": 1.73, "rev-vdW-DF2": 1.66, "RPBE": 1.65, "ωB97M-V on a cluster": 1.84}], "agreement": {"margin": 0.03, "all methods but CCSD(T) on a cluster and RPBE and ωB97M-V on a cluster": {"on_each_member's_sign": {"agree": 2, "disagree": 0}, "on_each_pair's_order": {"agree": 1, "disagree": 0}}, "all methods": {"on_each_member's_sign": {"agree": 2, "disagree": 0}, "on_each_pair's_order": {"agree": 0, "disagree": 1}}, "HSE06-D3(BJ) against r²SCAN+rVV10": {"on_each_member's_sign": {"agree": 2, "disagree": 0}, "on_each_pair's_order": {"agree": 1, "disagree": 0}, "mean_difference": 0.08, "mean_absolute_difference_as_percent_of_the_mean_size": 5.0, "mean_absolute_difference_in_changes_between_members_as_percent_of_their_mean_size": 58.3}, "rev-vdW-DF2 against r²SCAN+rVV10": {"on_each_member's_sign": {"agree": 2, "disagree": 0}, "on_each_pair's_order": {"agree": 1, "disagree": 0}, "mean_difference": -0.055, "mean_absolute_difference_as_percent_of_the_mean_size": 3.4, "mean_absolute_difference_in_changes_between_members_as_percent_of_their_mean_size": 4.2}, "CCSD(T) on a cluster against r²SCAN+rVV10": {"on_each_member's_sign": {"agree": 2, "disagree": 0}, "on_each_pair's_order": {"agree": 1, "disagree": 0}, "mean_difference": 0.295, "mean_absolute_difference_as_percent_of_the_mean_size": 18.4, "mean_absolute_difference_in_changes_between_members_as_percent_of_their_mean_size": 70.8}, "RPBE against r²SCAN+rVV10": {"on_each_member's_sign": {"agree": 2, "disagree": 0}, "on_each_pair's_order": {"agree": 0, "disagree": 1}, "mean_difference": 0.105, "mean_absolute_difference_as_percent_of_the_mean_size": 10.9, "mean_absolute_difference_in_changes_between_members_as_percent_of_their_mean_size": 145.8}, "ωB97M-V on a cluster against r²SCAN+rVV10": {"on_each_member's_sign": {"agree": 2, "disagree": 0}, "on_each_pair's_order": {"agree": 1, "disagree": 0}, "mean_difference": 0.21, "mean_absolute_difference_as_percent_of_the_mean_size": 13.1, "mean_absolute_difference_in_changes_between_members_as_percent_of_their_mean_size": 75.0}}}, {"quantity": "the saddle's energy from the gas, in eV", "methods_and_checks": ["Plane-wave PAW DFT on slabs in VASP 6.6.1, with no zero-point terms. A learned potential proposed the structures, r²SCAN+rVV10 converged them, and any other method is a single point on those. Where 17 saddles from the same search were set against experiments, mostly for small molecules on silicon and metals, r²SCAN+rVV10's energy from the gas was off by 0.38 eV on average (70% of their mean size), and too low in 16. Against seven measured activation energies of eliminations from silanes, halodisilanes and germanes in the gas, r²SCAN+rVV10 with zero-point terms was off by 0.18 eV on average (8%), and missed our mark on the changes between like reactions (0.28 eV off, or about 100% of their mean size). On those molecules ωB97M-V (7%) and CCSD(T) (5%) met our marks. The highest step of one atom's removal didn't predict the measured activation energies of eight whole etches of Si and SiO₂, and missed our mark. Three of those, all by halogens or their atoms, had a stage for which no path to a stable product was found, and the other five were off by 0.8 eV on average (about 80%). These checks, and any counts of repeated searches, are from calculations in our DFT code, another code. The quickest 26 of 28 steps that were searched afresh in both codes had the same sort of outcome, though in one a search found only a part of the path. Their r²SCAN+rVV10 barriers and other energies differed by a mean 0.018 eV (under 2%), and by at most 0.05 eV but for two reaction energies (0.13 and 0.28 eV), whose searches probably found different products. The other 2 weren't compared. RPBE has no dispersion term, so can put a state that dispersion binds, as it does a large adsorbed molecule, far too high. The methods' agreement is therefore also counted without it. A value “on a cluster” is a hybrid's on the slab, corrected to the named method on a cluster that is cut from it, and so isn't independent of that hybrid's."], "members": [{"member": "HCl", "r²SCAN+rVV10": 1.17, "CCSD(T) on a cluster": 1.56, "HSE06-D3(BJ)": 1.29, "rev-vdW-DF2": 1.12, "RPBE": 1.7, "ωB97M-V on a cluster": 1.47}, {"member": "H₂O", "r²SCAN+rVV10": 1.41, "CCSD(T) on a cluster": 1.68, "HSE06-D3(BJ)": 1.46, "rev-vdW-DF2": 1.38, "RPBE": 1.66, "ωB97M-V on a cluster": 1.57}], "agreement": {"margin": 0.03, "all methods but CCSD(T) on a cluster and RPBE and ωB97M-V on a cluster": {"on_each_member's_sign": {"agree": 2, "disagree": 0}, "on_each_pair's_order": {"agree": 1, "disagree": 0}}, "all methods": {"on_each_member's_sign": {"agree": 2, "disagree": 0}, "on_each_pair's_order": {"agree": 0, "disagree": 1}}, "HSE06-D3(BJ) against r²SCAN+rVV10": {"on_each_member's_sign": {"agree": 2, "disagree": 0}, "on_each_pair's_order": {"agree": 1, "disagree": 0}, "mean_difference": 0.085, "mean_absolute_difference_as_percent_of_the_mean_size": 6.6, "mean_absolute_difference_in_changes_between_members_as_percent_of_their_mean_size": 29.2}, "rev-vdW-DF2 against r²SCAN+rVV10": {"on_each_member's_sign": {"agree": 2, "disagree": 0}, "on_each_pair's_order": {"agree": 1, "disagree": 0}, "mean_difference": -0.04, "mean_absolute_difference_as_percent_of_the_mean_size": 3.1, "mean_absolute_difference_in_changes_between_members_as_percent_of_their_mean_size": 8.3}, "CCSD(T) on a cluster against r²SCAN+rVV10": {"on_each_member's_sign": {"agree": 2, "disagree": 0}, "on_each_pair's_order": {"agree": 1, "disagree": 0}, "mean_difference": 0.33, "mean_absolute_difference_as_percent_of_the_mean_size": 25.6, "mean_absolute_difference_in_changes_between_members_as_percent_of_their_mean_size": 50.0}, "RPBE against r²SCAN+rVV10": {"on_each_member's_sign": {"agree": 2, "disagree": 0}, "on_each_pair's_order": {"agree": 0, "disagree": 1}, "mean_difference": 0.39, "mean_absolute_difference_as_percent_of_the_mean_size": 30.2, "mean_absolute_difference_in_changes_between_members_as_percent_of_their_mean_size": 116.7}, "ωB97M-V on a cluster against r²SCAN+rVV10": {"on_each_member's_sign": {"agree": 2, "disagree": 0}, "on_each_pair's_order": {"agree": 1, "disagree": 0}, "mean_difference": 0.23, "mean_absolute_difference_as_percent_of_the_mean_size": 17.8, "mean_absolute_difference_in_changes_between_members_as_percent_of_their_mean_size": 58.3}}}, {"quantity": "the adsorption energy, in eV", "methods_and_checks": ["Plane-wave PAW DFT on slabs in VASP 6.6.1, with no zero-point terms. A learned potential proposed the structures, r²SCAN+rVV10 converged them, and any other method is a single point on those. Where 17 saddles from the same search were set against experiments, mostly for small molecules on silicon and metals, r²SCAN+rVV10's energy from the gas was off by 0.38 eV on average (70% of their mean size), and too low in 16. Against seven measured activation energies of eliminations from silanes, halodisilanes and germanes in the gas, r²SCAN+rVV10 with zero-point terms was off by 0.18 eV on average (8%), and missed our mark on the changes between like reactions (0.28 eV off, or about 100% of their mean size). On those molecules ωB97M-V (7%) and CCSD(T) (5%) met our marks. The highest step of one atom's removal didn't predict the measured activation energies of eight whole etches of Si and SiO₂, and missed our mark. Three of those, all by halogens or their atoms, had a stage for which no path to a stable product was found, and the other five were off by 0.8 eV on average (about 80%). These checks, and any counts of repeated searches, are from calculations in our DFT code, another code. The quickest 26 of 28 steps that were searched afresh in both codes had the same sort of outcome, though in one a search found only a part of the path. Their r²SCAN+rVV10 barriers and other energies differed by a mean 0.018 eV (under 2%), and by at most 0.05 eV but for two reaction energies (0.13 and 0.28 eV), whose searches probably found different products. The other 2 weren't compared. RPBE has no dispersion term, so can put a state that dispersion binds, as it does a large adsorbed molecule, far too high. The methods' agreement is therefore also counted without it. A value “on a cluster” is a hybrid's on the slab, corrected to the named method on a cluster that is cut from it, and so isn't independent of that hybrid's."], "members": [{"member": "HCl", "r²SCAN+rVV10": -0.32, "CCSD(T) on a cluster": -0.29, "HSE06-D3(BJ)": -0.33, "rev-vdW-DF2": -0.31, "RPBE": -0.06, "ωB97M-V on a cluster": -0.31}, {"member": "H₂O", "r²SCAN+rVV10": -0.32, "CCSD(T) on a cluster": -0.26, "HSE06-D3(BJ)": -0.27, "rev-vdW-DF2": -0.28, "RPBE": 0.01, "ωB97M-V on a cluster": -0.27}], "agreement": {"margin": 0.03, "all methods but CCSD(T) on a cluster and RPBE and ωB97M-V on a cluster": {"on_each_member's_sign": {"agree": 2, "disagree": 0}, "on_each_pair's_order": {"agree": 0, "disagree": 0, "too_close_to_tell": 1}}, "all methods": {"on_each_member's_sign": {"agree": 1, "disagree": 0, "too_close_to_tell": 1}, "on_each_pair's_order": {"agree": 0, "disagree": 0, "too_close_to_tell": 1}}, "HSE06-D3(BJ) against r²SCAN+rVV10": {"on_each_member's_sign": {"agree": 2, "disagree": 0}, "on_each_pair's_order": {"agree": 0, "disagree": 0, "too_close_to_tell": 1}, "mean_difference": 0.02, "mean_absolute_difference_as_percent_of_the_mean_size": 9.4, "mean_absolute_difference_in_changes_between_members_as_percent_of_their_mean_size": null}, "rev-vdW-DF2 against r²SCAN+rVV10": {"on_each_member's_sign": {"agree": 2, "disagree": 0}, "on_each_pair's_order": {"agree": 0, "disagree": 0, "too_close_to_tell": 1}, "mean_difference": 0.025, "mean_absolute_difference_as_percent_of_the_mean_size": 7.8, "mean_absolute_difference_in_changes_between_members_as_percent_of_their_mean_size": null}, "CCSD(T) on a cluster against r²SCAN+rVV10": {"on_each_member's_sign": {"agree": 2, "disagree": 0}, "on_each_pair's_order": {"agree": 0, "disagree": 0, "too_close_to_tell": 1}, "mean_difference": 0.045, "mean_absolute_difference_as_percent_of_the_mean_size": 14.1, "mean_absolute_difference_in_changes_between_members_as_percent_of_their_mean_size": null}, "RPBE against r²SCAN+rVV10": {"on_each_member's_sign": {"agree": 1, "disagree": 0, "too_close_to_tell": 1}, "on_each_pair's_order": {"agree": 0, "disagree": 0, "too_close_to_tell": 1}, "mean_difference": 0.295, "mean_absolute_difference_as_percent_of_the_mean_size": 92.2, "mean_absolute_difference_in_changes_between_members_as_percent_of_their_mean_size": null}, "ωB97M-V on a cluster against r²SCAN+rVV10": {"on_each_member's_sign": {"agree": 2, "disagree": 0}, "on_each_pair's_order": {"agree": 0, "disagree": 0, "too_close_to_tell": 1}, "mean_difference": 0.03, "mean_absolute_difference_as_percent_of_the_mean_size": 9.4, "mean_absolute_difference_in_changes_between_members_as_percent_of_their_mean_size": null}}}, {"quantity": "the reaction energy, in eV", "methods_and_checks": ["Plane-wave PAW DFT on slabs in VASP 6.6.1, with no zero-point terms. A learned potential proposed the structures, r²SCAN+rVV10 converged them, and any other method is a single point on those. Where 17 saddles from the same search were set against experiments, mostly for small molecules on silicon and metals, r²SCAN+rVV10's energy from the gas was off by 0.38 eV on average (70% of their mean size), and too low in 16. Against seven measured activation energies of eliminations from silanes, halodisilanes and germanes in the gas, r²SCAN+rVV10 with zero-point terms was off by 0.18 eV on average (8%), and missed our mark on the changes between like reactions (0.28 eV off, or about 100% of their mean size). On those molecules ωB97M-V (7%) and CCSD(T) (5%) met our marks. The highest step of one atom's removal didn't predict the measured activation energies of eight whole etches of Si and SiO₂, and missed our mark. Three of those, all by halogens or their atoms, had a stage for which no path to a stable product was found, and the other five were off by 0.8 eV on average (about 80%). These checks, and any counts of repeated searches, are from calculations in our DFT code, another code. The quickest 26 of 28 steps that were searched afresh in both codes had the same sort of outcome, though in one a search found only a part of the path. Their r²SCAN+rVV10 barriers and other energies differed by a mean 0.018 eV (under 2%), and by at most 0.05 eV but for two reaction energies (0.13 and 0.28 eV), whose searches probably found different products. The other 2 weren't compared. RPBE has no dispersion term, so can put a state that dispersion binds, as it does a large adsorbed molecule, far too high. The methods' agreement is therefore also counted without it. A value “on a cluster” is a hybrid's on the slab, corrected to the named method on a cluster that is cut from it, and so isn't independent of that hybrid's."], "members": [{"member": "HCl", "r²SCAN+rVV10": -0.28, "CCSD(T) on a cluster": -0.2, "HSE06-D3(BJ)": -0.12, "rev-vdW-DF2": -0.22, "RPBE": -0.48, "ωB97M-V on a cluster": -0.23}, {"member": "H₂O", "r²SCAN+rVV10": 0.13, "CCSD(T) on a cluster": 0.16, "HSE06-D3(BJ)": 0.32, "rev-vdW-DF2": 0.18, "RPBE": -0.06, "ωB97M-V on a cluster": 0.16}], "agreement": {"margin": 0.03, "all methods but CCSD(T) on a cluster and RPBE and ωB97M-V on a cluster": {"on_each_member's_sign": {"agree": 2, "disagree": 0}, "on_each_pair's_order": {"agree": 1, "disagree": 0}}, "all methods": {"on_each_member's_sign": {"agree": 1, "disagree": 1}, "on_each_pair's_order": {"agree": 1, "disagree": 0}}, "HSE06-D3(BJ) against r²SCAN+rVV10": {"on_each_member's_sign": {"agree": 2, "disagree": 0}, "on_each_pair's_order": {"agree": 1, "disagree": 0}, "mean_difference": 0.175, "mean_absolute_difference_as_percent_of_the_mean_size": 85.4, "mean_absolute_difference_in_changes_between_members_as_percent_of_their_mean_size": 7.3}, "rev-vdW-DF2 against r²SCAN+rVV10": {"on_each_member's_sign": {"agree": 2, "disagree": 0}, "on_each_pair's_order": {"agree": 1, "disagree": 0}, "mean_difference": 0.055, "mean_absolute_difference_as_percent_of_the_mean_size": 26.8, "mean_absolute_difference_in_changes_between_members_as_percent_of_their_mean_size": 2.4}, "CCSD(T) on a cluster against r²SCAN+rVV10": {"on_each_member's_sign": {"agree": 2, "disagree": 0}, "on_each_pair's_order": {"agree": 1, "disagree": 0}, "mean_difference": 0.055, "mean_absolute_difference_as_percent_of_the_mean_size": 26.8, "mean_absolute_difference_in_changes_between_members_as_percent_of_their_mean_size": 12.2}, "RPBE against r²SCAN+rVV10": {"on_each_member's_sign": {"agree": 1, "disagree": 1}, "on_each_pair's_order": {"agree": 1, "disagree": 0}, "mean_difference": -0.195, "mean_absolute_difference_as_percent_of_the_mean_size": 95.1, "mean_absolute_difference_in_changes_between_members_as_percent_of_their_mean_size": 2.4}, "ωB97M-V on a cluster against r²SCAN+rVV10": {"on_each_member's_sign": {"agree": 2, "disagree": 0}, "on_each_pair's_order": {"agree": 1, "disagree": 0}, "mean_difference": 0.04, "mean_absolute_difference_as_percent_of_the_mean_size": 19.5, "mean_absolute_difference_in_changes_between_members_as_percent_of_their_mean_size": 4.9}}}]}